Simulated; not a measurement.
{"formula": "MgHg2S3", "space_group": "Cmc2_1", "property": "lattice thermal conductivity", "of": {"temperature_K": 300}, "method": {"name": "the phonons' Boltzmann equation with three-phonon, four-phonon and isotope scattering, and wave-like tunnelling between branches, on forces from r²SCAN+rVV10", "program": "The DFT code, phono3py 4.13 and FourPhonon 1.3, with our own scripts for the force constants", "known_error": "In our test of r²SCAN near 300 K on 7 crystals with such strongly damped phonons, it was typically a factor of 1.4 from the measured value, and mostly too low."}, "notes": ["Mg and Hg are ordered here on sites with like surroundings, over which a real sample may mix them at random. The conductivity is the ordered model's. Scattering by disorder is left out, so the disordered alloy's may be several times lower, above all where it mixes unlike masses.", "The conductivity is a mean over directions, for the perfect lattice as it is at 0 K, whether or not that survives to this temperature.", "The force constants were fitted to the forces in 118 randomly displaced supercells, with Born charges found by perturbation theory with r²SCAN.", "The strongest bonds set the cubic forces' share, which says little of a loosely held atom.", "The carriers' medians are weighted by the heat that each mode carries, and that of the free path needn't be the product of the other two. These medians follow whichever modes still carry the heat, so more scattering can raise them.", "Branches are counted from the lowest at each wavevector.", "The phonons' mesh has 810 wavevectors, and a listed mode's share of the heat is that of all its equivalent wavevectors together. The modes nearest Γ also stand for the longer waves that the mesh misses, so their shares, and those of the lowest frequencies, depend on the mesh. The four-phonon rates are sampled at random, so the lifetime and share of a mode that is scattered mostly that way can be far off.", "Tunnelling between branches is in the conductivity, and is left out of the shares of the heat and of the medians.", "The grains' walls are taken to scatter every phonon. The values by axis within one grain have the bulk crystal's tunnelling.", "Wavevectors q are in the reciprocal axes of the conventional cell.", "The values leave out spin–orbit coupling.", "The remaining notes are on the crystal's structure and ground state.", "Without spin–orbit coupling, a narrow gap in r²SCAN+rVV10 of a compound of Sb, Te, Hg or Tl can be too wide as well as too narrow."], "caution": "Some of these results are doubtful; see the notes after them.", "values": {"conductivity_W_per_m_K": 0.65, "conductivity_by_axis_W_per_m_K": {"a": 0.52, "b": 0.59, "c": 0.84}, "isotopically_pure_conductivity_W_per_m_K": 0.66, "conductivity_in_100_nm_grains_W_per_m_K": 0.51, "conductivity_by_axis_within_one_100_nm_grain_W_per_m_K": {"a": 0.41, "b": 0.45, "c": 0.66}, "frequency_below_which_heat_is_carried_in_100_nm_grains_cm-1": {"50%": 27, "90%": 151}, "percent_of_heat_by_the_lowest_three_branches_in_100_nm_grains": 45, "lattice_thermal_diffusivity_mm2_per_s": 0.42, "isochoric_heat_capacity_MJ_per_m3_K": 1.55, "heat_carriers": {"median_free_path_nm": 21, "median_speed_km_per_s": 1.3, "median_lifetime_ps": 13, "percent_of_heat_capacity_that_carries_half_the_heat": 0.34}, "frequency_below_which_heat_is_carried_cm-1": {"50%": 20, "90%": 122}, "percent_of_heat_by_frequency_cm-1": {"0 to 20": 51, "20 to 40": 19, "40 to 60": 6, "60 to 80": 6, "80 to 100": 1, "100 to 120": 6, "120 to 140": 3, "140 to 160": 2, "160 to 180": 1, "180 to 200": 1, "over 200": 5}, "percent_of_heat_by_branch": {"1": 26, "2": 27, "3": 6, "4": 5, "5": 2, "6": 1, "7 to 36": 33}, "modes_that_carry_the_most_heat": [{"branch": 2, "at": "q = (0, 1/9, 1/9)", "equivalent_wavevectors": 4, "frequency_cm-1": 13, "speed_km_per_s": 2.3, "lifetime_ps": 43, "percent_of_heat": 5.0}, {"branch": 2, "at": "q = (0, 1/9, 0)", "equivalent_wavevectors": 2, "frequency_cm-1": 8, "speed_km_per_s": 1.6, "lifetime_ps": 120, "percent_of_heat": 3.6}, {"branch": 1, "at": "q = (1/5, 1/9, 1/9)", "equivalent_wavevectors": 8, "frequency_cm-1": 12, "speed_km_per_s": 1.9, "lifetime_ps": 26, "percent_of_heat": 3.5}, {"branch": 2, "at": "q = (1/5, 0, 0)", "equivalent_wavevectors": 2, "frequency_cm-1": 8, "speed_km_per_s": 1.5, "lifetime_ps": 120, "percent_of_heat": 3.1}, {"branch": 2, "at": "q = (0, 0, 1/9)", "equivalent_wavevectors": 2, "frequency_cm-1": 8, "speed_km_per_s": 1.4, "lifetime_ps": 110, "percent_of_heat": 2.7}, {"branch": 4, "at": "q = (1/5, 1/9, 0)", "equivalent_wavevectors": 4, "frequency_cm-1": 26, "speed_km_per_s": 2.9, "lifetime_ps": 14, "percent_of_heat": 2.6}, {"branch": 1, "at": "q = (0, 1/9, 1/9)", "equivalent_wavevectors": 4, "frequency_cm-1": 10, "speed_km_per_s": 1.3, "lifetime_ps": 70, "percent_of_heat": 2.6}, {"branch": 1, "at": "q = (1/5, 1/9, 0)", "equivalent_wavevectors": 4, "frequency_cm-1": 11, "speed_km_per_s": 1.4, "lifetime_ps": 64, "percent_of_heat": 2.5}], "heat_capacity_weighted_anharmonic_linewidth_percent_of_frequency": 5.6, "that_linewidth_without_four_phonon_scattering_percent": 3.5, "cubic_forces_at_classical_thermal_displacements_percent_of_harmonic": 27, "four_phonon_percent_of_heat_carrying_phonons_scattering": 40, "tunnelling_percent_of_conductivity": 21}, "structure": {"cell": {"a": 12.297, "b": 7.113, "c": 6.719}, "sites": [["Mg", "4a", 0, 0.1656, 0], ["Hg", "8b", 0.1652, 0.3282, 0.4989], ["S", "4a", 0, 0.1514, 0.3625], ["S", "8b", 0.1608, 0.3306, 0.8799]], "relaxed_in": "r²SCAN+rVV10", "starting_structure": "a calculated one from the Alexandria database"}, "ground_state": {"method": "r²SCAN+rVV10", "program": "dft", "energy_above_hull_meV_per_atom": 53, "magnetic_order": "none"}, "notes_on_the_results": {"notes": ["The conductivity would be 87% higher without four-phonon scattering, and unchanged in the relaxation-time approximation. The rise without four-phonon scattering is more than those collisions' share suggests, partly since it rests on modes with little other scattering, which are sampled coarsely.", "Our own correction for the longest sound waves, which phono3py's mesh samples poorly, gives 13% of the conductivity.", "Tunnelling isn't calculated again for the mean values without four-phonon scattering, with one isotope of each element and in grains, but is held at 0.14 W/(m K).", "By the fitted force constants, the lowest optical mode at Γ is 24 cm⁻¹, moving the atoms mostly along a, with 91% of its kinetic energy on Hg; and the lowest mode of the waves that double the cell, at q = (0, 0, 1/2), is 18 cm⁻¹, with 92% of its kinetic energy on Hg. Under 40 cm⁻¹ the fit can be off by tens of cm⁻¹, and can hide a weak instability.", "At 300 K its phonons are strongly damped. Heat then also shifts their frequencies, which is left out, and can change the value by a third or more.", "A separate calculation of its harmonic spectrum, by frozen waves, found no imaginary mode at its own wavevectors."]}, "run_times": {"this_property": ["Drawing of randomly displaced supercells: 2 s on 4 vCPUs (AMD EPYC).", "r²SCAN+rVV10 single point, 122 runs: from 8 s (36 atoms, 2×2×2 k-mesh) to 42 s (60 atoms, 16 k-points) on 16 vCPUs (AMD EPYC), summing to 34 min.", "r²SCAN DFPT permittivity and Born charges with their ground state (12 atoms, 96 k-points, 384-point k-mesh for the density and further k-points of its own for the field's response): 2.3 min on 16 vCPUs (AMD EPYC).", "phono3py and FourPhonon, phonon Boltzmann transport with three-phonon scattering and randomly sampled four-phonon processes, after a fit of force constants to given forces (12 atoms, 810 three-phonon q-points): 3.9 min on 16 vCPUs (Intel Xeon).", "Together these used 11 vCPU-hours."]}}